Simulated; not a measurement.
{"formula": "TaCo2", "space_group": "Fd-3m", "property": "dilute substitutional solute", "of": {"solute": "Mn"}, "method": {"name": "r²SCAN supercell, relaxed in a fixed cell and corrected for its strain", "program": "dft", "known_error": "In pure non-magnetic metals, plain r²SCAN missed 22 measured heats of solution by 0.13 eV on average and up to 0.5, 32 changes of volume by 0.6 Å³ and up to 3.8, with transition metals' the worst, and 18 bindings with a vacancy by 0.07 eV and up to 0.2, and all three heats at saturation were 0.3 to 0.7 eV too high; no compound was checked; no magnet was checked in this functional."}, "notes": ["One atom of Mn took the place of one of Ta or Co in a ferromagnetic supercell of 48 atoms that repeats every 9.6 Å, and the atoms were relaxed in the fixed cell. Each of two unlike sites was calculated.", "The values leave out spin–orbit coupling.", "The remaining notes are on the crystal's structure and ground state.", "A real form can lie above another if it is made at high pressure or temperature. DFT can also misrank two forms, as r²SCAN puts rutile above anatase, and hcp Co above bcc.", "r²SCAN puts the magnetic metals Cr, Fe and Co too low in energy beside many of their compounds, so one that has been made can seem unstable, most of all where that element is among its competing phases.", "r²SCAN can give a metal moments that are too large, or that the real one lacks, and can choose the wrong order."], "caution": "The crystal's structure or ground state is in some doubt; see the notes after the results.", "structure": {"origin_choice": 2, "cell": {"a": 6.754}, "sites": [["Ta", "8a", 0.125, 0.125, 0.125], ["Co", "16d", 0.5, 0.5, 0.5]], "relaxed_in": "r²SCAN", "starting_structure": "a measured one from the Crystallography Open Database"}, "values": {"replaces": "Ta", "heat_of_solution_from_its_element_eV": -0.64, "chemical_potential_of_the_replaced_atom_for_that_heat_from_its_element_eV": -0.41, "heat_of_solution_at_saturation_eV": 0.08, "change_of_volume_Å3_per_solute_atom": -3.1, "solute_moment_μB": 3.7}, "ground_state": {"method": "r²SCAN", "program": "dft", "energy_above_hull_meV_per_atom": 34, "magnetic_order": "ferromagnetic"}, "notes_on_the_results": {"notes": ["Its heat of solution on Ta is −0.64 eV, counted from antiferromagnetic δ-Mn (space group Im-3m, lower in r²SCAN than its usual form), so dissolving it gives off heat. By these energies the host lies above a mixture of other phases, and so can't grow in equilibrium. The conditions that those would set stand in for its growth, with a chemical potential, counted from the element at 0 K, of −0.41 eV for Ta. The heat would be 0.04 eV on Co. At saturation the heat on Ta is 0.08 eV, with chemical potentials, counted from the elements at 0 K, of −0.73 eV for Mn and −0.41 eV for Ta, in equilibrium with solid TaCo from the Materials Project and solid TaMnCo₂ from our own calculations. That heat depends on how stable solid TaMnCo₂ really is, for which only a predicted structure was used. The higher the heat at saturation, the less dissolves. The host lies 34 meV per atom above its competing phases of other formulas, and is taken as level with them for the chemical potentials, which is a convention: setting them by the host and some of those phases could move a heat by many times that much.", "With the Mn on Ta, relaxing moves the nearest atoms: 12 Co by 0.01 Å inwards; 4 Ta by 0.06 Å inwards. The Mn stays on the site, and as nearest neighbours has 12 Co at 2.79 Å and 4 Ta at 2.87 Å. By the cell's stress and the host's bulk modulus, each atom of Mn would shrink the crystal by 3.1 Å³, or 24% of a mean atom's volume. The Mn has a moment of 3.66 μB, along the host's. It changes the crystal's net moment by +2.87 μB.", "On Co the Mn would change the volume by +1.6 Å³, has a moment of 2.39 μB along the host's, and has 6 Co at 2.39 Å and 6 Ta at 2.81 Å.", "No site between the atoms was calculated. Each cell was relaxed again after the Mn had been pushed 0.3 Å off its place, so that no symmetry could hold it. That gained no more than 0.02 eV. A lower form may still have been missed. Zero-point motion and the entropy of vibrations are left out.", "The remaining notes are on the crystal's structure and ground state.", "Another structure of this formula, one built by analogy in space group I4/mmm, lies 12 meV per atom below the crystal."]}, "run_times": {"this_property": ["Choice of a supercell: 3 s on 16 vCPUs (AMD EPYC).", "r²SCAN single point (6 atoms, 12×12×12 k-mesh, spin-polarised): 16 s on 4 vCPUs (AMD EPYC).", "r²SCAN single point, 2 runs (6 atoms, 12×12×12 k-mesh, spin-polarised): 26 to 38 s each on 4 vCPUs (Intel Xeon).", "r²SCAN single point, 6 runs (48 atoms, spin-polarised): from 31 s (3×3×3 k-mesh) to 6.8 min (6×6×6 k-mesh) on 16 vCPUs, summing to 12 min.", "r²SCAN relaxation in a fixed cell, 6 runs (48 atoms, 3×3×3 k-mesh, spin-polarised): from 20 s (3 steps) to 4.6 min (5 steps) on 16 vCPUs, summing to 8.8 min.", "Together these used 5.7 vCPU-hours.", "Its runs, timed or not, include those on the perfect crystal, but not any shared ones behind its elements' energies and its competing phases."]}}